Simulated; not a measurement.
{"series": "Core levels of the bare (110) faces of rutile oxides", "what_changes": "the metal", "about": "These values are gathered from the members' own records, and the series may have further members that aren't given here. A pair of members is compared in the methods that have both. The methods disagree on it if two put it in opposite orders, each by more than any stated margin, and it's otherwise too close to tell if one is within that margin. Signs are counted likewise. A percentage is null where the mean size is within the margin. Agreement between methods doesn't show that they're right.", "quantities": [{"quantity": "shift from the substrate's own line, of a top atom of the substrate's anion, in eV", "methods_and_checks": ["Plane-wave PAW DFT in VASP 6.6.1, as the difference of total energies with and without a core hole, corrected on a surface for the hole's periodic images. Each functional takes the same structure, which r²SCAN+rVV10 in our DFT code relaxed, mostly from a learned potential's proposal. Each element's binding energies are tied to one measured line, so the functionals' agreement on their size shows little, and it's their changes between members that test them. The runs have a frozen core, and on our test molecules r²SCAN's 2p shifts of Al, Si, P and S were on average 6 to 7% larger than all-electron PySCF's, by up to 0.6 eV, and some metals' were off by as large a share or more. A small shift whose initial- and final-state parts nearly cancel can be off by a larger one. A member with unlike atoms of an element gives the sort that its note names. Unless the quantity names an element, that atom can be of another element from one member to the next, as the one that binds comes first. Outside metals each face has its own zero, its vacuum level, so a change of binding energy between faces includes that of their potentials, and spectra wouldn't show it as it stands. Members can differ in their site and coverage, and their own records have the known errors."], "members": [{"member": "bare rutile TiO₂(110)", "note": "1s of O bonded to 2 Ti", "r²SCAN": -0.72, "HSE06": -0.77, "PBEsol": -0.65}, {"member": "bare rutile GeO₂(110)", "note": "1s of O bonded to 2 Ge; its sort is unchecked against measurements", "r²SCAN": -1.5, "HSE06": -1.52, "PBEsol": -1.35}, {"member": "bare RuO₂(110)", "note": "1s of O bonded to 2 Ru", "r²SCAN": -0.95, "RPBE": -0.9, "PBEsol": -0.96}, {"member": "bare rutile SnO₂(110)", "note": "1s of O bonded to 2 Sn; its sort is unchecked against measurements", "r²SCAN": -1.56, "HSE06": -1.59, "PBEsol": -1.36}, {"member": "bare IrO₂(110)", "note": "1s of O bonded to 2 Ir; its sort is unchecked against measurements", "r²SCAN": -1.79, "RPBE": -1.77, "PBEsol": -1.82}], "agreement": {"margin": 0.1, "all methods": {"on_each_member's_sign": {"agree": 5, "disagree": 0}, "on_each_pair's_order": {"agree": 9, "disagree": 0, "too_close_to_tell": 1}}, "PBEsol against r²SCAN": {"on_each_member's_sign": {"agree": 5, "disagree": 0}, "on_each_pair's_order": {"agree": 9, "disagree": 0, "too_close_to_tell": 1}, "mean_difference": 0.076, "mean_absolute_difference_as_percent_of_the_mean_size": 7.1, "mean_absolute_difference_in_changes_between_members_as_percent_of_their_mean_size": 22.5}, "HSE06 against r²SCAN": {"on_each_member's_sign": {"agree": 3, "disagree": 0}, "on_each_pair's_order": {"agree": 2, "disagree": 0, "too_close_to_tell": 1}, "mean_difference": -0.0333, "mean_absolute_difference_as_percent_of_the_mean_size": 2.6, "mean_absolute_difference_in_changes_between_members_as_percent_of_their_mean_size": 3.6}, "RPBE against r²SCAN": {"on_each_member's_sign": {"agree": 2, "disagree": 0}, "on_each_pair's_order": {"agree": 1, "disagree": 0}, "mean_difference": 0.035, "mean_absolute_difference_as_percent_of_the_mean_size": 2.6, "mean_absolute_difference_in_changes_between_members_as_percent_of_their_mean_size": 3.6}}}, {"quantity": "shift from the substrate's own line, of a top atom of the substrate's cation, metal or semiconductor, in eV", "methods_and_checks": ["Plane-wave PAW DFT in VASP 6.6.1, as the difference of total energies with and without a core hole, corrected on a surface for the hole's periodic images. Each functional takes the same structure, which r²SCAN+rVV10 in our DFT code relaxed, mostly from a learned potential's proposal. Each element's binding energies are tied to one measured line, so the functionals' agreement on their size shows little, and it's their changes between members that test them. The runs have a frozen core, and on our test molecules r²SCAN's 2p shifts of Al, Si, P and S were on average 6 to 7% larger than all-electron PySCF's, by up to 0.6 eV, and some metals' were off by as large a share or more. A small shift whose initial- and final-state parts nearly cancel can be off by a larger one. A member with unlike atoms of an element gives the sort that its note names. Unless the quantity names an element, that atom can be of another element from one member to the next, as the one that binds comes first. Outside metals each face has its own zero, its vacuum level, so a change of binding energy between faces includes that of their potentials, and spectra wouldn't show it as it stands. Members can differ in their site and coverage, and their own records have the known errors."], "members": [{"member": "bare rutile TiO₂(110)", "note": "2p3/2 of Ti bonded to 6 O", "r²SCAN": -0.54, "HSE06": -0.63, "PBEsol": -0.48}, {"member": "bare rutile GeO₂(110)", "note": "3d5/2 of Ge bonded to 6 O; its sort is unchecked against measurements", "r²SCAN": -0.73, "HSE06": -0.76, "PBEsol": -0.65}, {"member": "bare RuO₂(110)", "note": "3d5/2 of Ru bonded to 6 O", "r²SCAN": 0.25, "RPBE": 0.25, "PBEsol": 0.24}, {"member": "bare rutile SnO₂(110)", "note": "3d5/2 of Sn bonded to 6 O; its sort is unchecked against measurements", "r²SCAN": -0.59, "HSE06": -0.64, "PBEsol": -0.49}, {"member": "bare IrO₂(110)", "note": "4f7/2 of Ir bonded to 6 O; its sort is unchecked against measurements", "r²SCAN": -0.14, "RPBE": -0.15, "PBEsol": -0.16}], "agreement": {"margin": 0.1, "all methods": {"on_each_member's_sign": {"agree": 5, "disagree": 0}, "on_each_pair's_order": {"agree": 9, "disagree": 0, "too_close_to_tell": 1}}, "PBEsol against r²SCAN": {"on_each_member's_sign": {"agree": 5, "disagree": 0}, "on_each_pair's_order": {"agree": 9, "disagree": 0, "too_close_to_tell": 1}, "mean_difference": 0.042, "mean_absolute_difference_as_percent_of_the_mean_size": 12.0, "mean_absolute_difference_in_changes_between_members_as_percent_of_their_mean_size": 13.7}, "HSE06 against r²SCAN": {"on_each_member's_sign": {"agree": 3, "disagree": 0}, "on_each_pair's_order": {"agree": 2, "disagree": 0, "too_close_to_tell": 1}, "mean_difference": -0.0567, "mean_absolute_difference_as_percent_of_the_mean_size": 9.1, "mean_absolute_difference_in_changes_between_members_as_percent_of_their_mean_size": 31.6}, "RPBE against r²SCAN": {"on_each_member's_sign": {"agree": 2, "disagree": 0}, "on_each_pair's_order": {"agree": 1, "disagree": 0}, "mean_difference": -0.005, "mean_absolute_difference_as_percent_of_the_mean_size": 2.6, "mean_absolute_difference_in_changes_between_members_as_percent_of_their_mean_size": 2.6}}}]}